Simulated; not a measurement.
{"series": "addition to dangling bonds, as the site's atoms change (reaction: SiCl₂(g) → SiCl₂*; crystal: Si; face: (110); cover of the other sites: H; site: two bonded surface atoms)", "what_changes": "the site's atoms", "about": "These values are gathered from the members' own records, and the series may have further members that aren't given here. A pair of members is compared in the methods that have both. The methods disagree on it if two put it in opposite orders, each by more than any stated margin, and it's otherwise too close to tell if one is within that margin. Signs are counted likewise. A percentage is null where the mean size is within the margin. Agreement between methods doesn't show that they're right.", "quantities": [{"quantity": "the largest rise on the whole way from the reactants to the products, any desorption included, in eV", "methods_and_checks": ["Plane-wave PAW DFT on slabs in the DFT code, with no zero-point terms. A learned potential proposed the structures, r²SCAN+rVV10 converged them, and any other method is a single point on those. This sort of step missed our check against measurements. Against the measured activation energy of acetylene's sticking on Si(001), with zero-point terms added and the lowest of our mechanisms, r²SCAN+rVV10 was 0.50 eV too low (311% of its size). On the same structures the error was 0.48 eV (302%) in HSE06-D3(BJ), 0.41 eV (255%) in rev-vdW-DF2, 0.01 eV (6%) in RPBE. An apparent activation energy of sticking is only a rough measure of the saddle's energy from the gas. RPBE has no dispersion term, so can put a state that dispersion binds, as it does a large adsorbed molecule, far too high. The methods' agreement is therefore also counted without it. A value “on a cluster” is a hybrid's on the slab, corrected to the named method on a cluster that is cut from it, and so isn't independent of that hybrid's."], "members": [{"member": "at two bonded surface atoms (bare Ge and bare Ge)", "note": "No saddle was found.", "r²SCAN+rVV10": 0.0}, {"member": "at two bonded surface atoms (bare Si and bare Si)", "note": "No saddle was found.", "r²SCAN+rVV10": 0.0}]}, {"quantity": "the reaction energy, in eV", "methods_and_checks": ["Plane-wave PAW DFT on slabs in the DFT code, with no zero-point terms. A learned potential proposed the structures, r²SCAN+rVV10 converged them, and any other method is a single point on those. This sort of step missed our check against measurements. Against the measured activation energy of acetylene's sticking on Si(001), with zero-point terms added and the lowest of our mechanisms, r²SCAN+rVV10 was 0.50 eV too low (311% of its size). On the same structures the error was 0.48 eV (302%) in HSE06-D3(BJ), 0.41 eV (255%) in rev-vdW-DF2, 0.01 eV (6%) in RPBE. An apparent activation energy of sticking is only a rough measure of the saddle's energy from the gas. RPBE has no dispersion term, so can put a state that dispersion binds, as it does a large adsorbed molecule, far too high. The methods' agreement is therefore also counted without it. A value “on a cluster” is a hybrid's on the slab, corrected to the named method on a cluster that is cut from it, and so isn't independent of that hybrid's."], "members": [{"member": "at two bonded surface atoms (bare Ge and bare Ge)", "r²SCAN+rVV10": -1.95, "CCSD(T) on a cluster": -1.87, "HSE06-D3(BJ)": -1.98, "rev-vdW-DF2": -1.43, "RPBE": -0.86, "ωB97M-V on a cluster": -1.65}, {"member": "at two bonded surface atoms (bare Si and bare Si)", "r²SCAN+rVV10": -2.43, "CCSD(T) on a cluster": -2.22, "HSE06-D3(BJ)": -2.44, "rev-vdW-DF2": -1.97, "RPBE": -1.46, "ωB97M-V on a cluster": -2.06}], "agreement": {"margin": 0.03, "all methods but CCSD(T) on a cluster and RPBE and ωB97M-V on a cluster": {"on_each_member's_sign": {"agree": 2, "disagree": 0}, "on_each_pair's_order": {"agree": 1, "disagree": 0}}, "all methods": {"on_each_member's_sign": {"agree": 2, "disagree": 0}, "on_each_pair's_order": {"agree": 1, "disagree": 0}}, "HSE06-D3(BJ) against r²SCAN+rVV10": {"on_each_member's_sign": {"agree": 2, "disagree": 0}, "on_each_pair's_order": {"agree": 1, "disagree": 0}, "mean_difference": -0.02, "mean_absolute_difference_as_percent_of_the_mean_size": 0.9, "mean_absolute_difference_in_changes_between_members_as_percent_of_their_mean_size": 4.2}, "rev-vdW-DF2 against r²SCAN+rVV10": {"on_each_member's_sign": {"agree": 2, "disagree": 0}, "on_each_pair's_order": {"agree": 1, "disagree": 0}, "mean_difference": 0.49, "mean_absolute_difference_as_percent_of_the_mean_size": 22.4, "mean_absolute_difference_in_changes_between_members_as_percent_of_their_mean_size": 12.5}, "CCSD(T) on a cluster against r²SCAN+rVV10": {"on_each_member's_sign": {"agree": 2, "disagree": 0}, "on_each_pair's_order": {"agree": 1, "disagree": 0}, "mean_difference": 0.145, "mean_absolute_difference_as_percent_of_the_mean_size": 6.6, "mean_absolute_difference_in_changes_between_members_as_percent_of_their_mean_size": 27.1}, "RPBE against r²SCAN+rVV10": {"on_each_member's_sign": {"agree": 2, "disagree": 0}, "on_each_pair's_order": {"agree": 1, "disagree": 0}, "mean_difference": 1.03, "mean_absolute_difference_as_percent_of_the_mean_size": 47.0, "mean_absolute_difference_in_changes_between_members_as_percent_of_their_mean_size": 25.0}, "ωB97M-V on a cluster against r²SCAN+rVV10": {"on_each_member's_sign": {"agree": 2, "disagree": 0}, "on_each_pair's_order": {"agree": 1, "disagree": 0}, "mean_difference": 0.335, "mean_absolute_difference_as_percent_of_the_mean_size": 15.3, "mean_absolute_difference_in_changes_between_members_as_percent_of_their_mean_size": 14.6}}}]}